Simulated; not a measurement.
{"formula": "CoRhGaAl", "space_group": "F-43m", "property": "relaxed structure and formation energy", "method": {"name": "r²SCAN", "program": "dft", "known_error": "On magnetic metals in our tests, it missed measured formation enthalpies by 0.08 eV per atom and volumes by 2% on average. Its competing phases and elements may have used any of our builds. Put on one zero, their energies agreed within 0.13 meV per atom in nine of ten, but about one magnetic run in fifty ended in another state."}, "notes": ["A learned potential took the relaxation's first steps, and DFT finished it. No distortion of lower symmetry was looked for, except any that an order of spins or orbitals brings, so the crystal may be unstable against one.", "The hull is built from a list of measured and predicted phases of these elements, in the same method. Most of those were relaxed by a learned potential and then loosely by DFT, which in a few left the potential's cell as it was.", "In our tests the cohesive energies of 22 transition metals missed by 0.4 eV per atom on average, and a compound carries its elements' errors in proportion.", "The states at the Fermi level are averaged over about 0.1 eV.", "Our list of phases has no other structure of this formula, so none was compared.", "r²SCAN puts the magnetic metals Cr, Fe and Co too low in energy beside many of their compounds, so one that has been made can seem unstable, most of all where that element is among its competing phases. In our tests, the formation energies of CoSb, Co₂P, Zr₂Co, HfCo₂, FeGe, FeSi and Cr₃Si lay about 0.1 to 0.2 eV per atom above measured ones, but those of Pt's alloys with Cr or Fe (CrPt₃, FePt, FePt₃ and Fe₃Pt) lay about as far below.", "r²SCAN can give a metal moments that are too large, or that the real one lacks, and can choose the wrong order."], "values": {"formation_energy_eV_per_atom": -0.639, "energy_above_hull_meV_per_atom": 39, "cohesive_energy_eV_per_atom": 4.79, "band_gap_eV": 0.0, "states_at_fermi_level_per_eV_per_atom": 0.24, "unenhanced_sommerfeld_coefficient_mJ_per_K2_per_mol_of_atoms": 0.58, "density_g_per_cm3": 8.5, "volume_Å3_per_atom": 12.62, "magnetic_order": "antiferromagnetic", "kind_of_order_is_decided_in_this_method": true, "net_moment_μB_per_formula_unit": 0.0, "dimensions_of_bonding": 3, "is_polar": false, "nearest_neighbours_Å": {"Co–Al": 2.54, "Co–Ga": 2.54, "Rh–Ga": 2.54}, "neighbours": {"Co": "4 Ga at 2.54 Å, 4 Al at 2.54 Å and 6 Rh at 2.93 Å", "Rh": "4 Ga at 2.54 Å, 4 Al at 2.54 Å and 6 Co at 2.93 Å", "Ga": "4 Rh at 2.54 Å, 4 Co at 2.54 Å and 6 Al at 2.93 Å", "Al": "4 Co at 2.54 Å, 4 Rh at 2.54 Å and 6 Ga at 2.93 Å"}, "lowest_mixture_of_other_formulas": [{"formula": "RhAl", "space_group": "Pm-3m", "share_of_atoms": 0.5, "formation_energy_eV_per_atom": -1.167, "structure_is_from": "the Materials Project"}, {"formula": "CoGa", "space_group": "Pm-3m", "share_of_atoms": 0.5, "formation_energy_eV_per_atom": -0.189, "structure_is_from": "the Materials Project"}], "energy_above_that_mixture_meV_per_atom": 39}, "structure": {"cell": {"a": 5.867}, "sites": [["Co", "4a", 0, 0, 0], ["Rh", "4b", 0.5, 0.5, 0.5], ["Ga", "4c", 0.25, 0.25, 0.25], ["Al", "4d", 0.75, 0.75, 0.75]], "relaxed_in": "r²SCAN", "before_relaxation": {"source": "a calculated one from the Alexandria database", "space_group": "F-43m", "cell": {"a": 5.899}, "sites": [["Co", "4a", 0, 0, 0], ["Rh", "4b", 0.5, 0.5, 0.5], ["Ga", "4c", 0.25, 0.25, 0.25], ["Al", "4d", 0.75, 0.75, 0.75]]}}, "notes_on_the_results": {"notes": ["The formation energy is relative to ferromagnetic fcc Co (lower in r²SCAN than its usual form), fcc Rh, α-Ga and fcc Al.", "Its electrons could fill whole bands, but these overlap the next by at least 1.78 eV."]}, "run_times": {"relaxation_and_ground_state": ["The learned potential PET-OMat, first guess at the structure, which DFT may not use (4 atoms): 14 s on 4 vCPUs (Intel Xeon).", "r²SCAN single point, 8 runs: from 4 s (4 atoms, 9×9×9 k-mesh, light settings) to 31 s (16 atoms, 216 k-points, spin-polarised, light settings) on 4 vCPUs (AMD EPYC), summing to 1.9 min.", "r²SCAN single point (16 atoms, 432 k-points, spin-polarised): 19 s on 16 vCPUs (AMD EPYC).", "r²SCAN relaxation (4 atoms, 9×9×9 k-mesh, spin-polarised, 5 steps): 12 s on 4 vCPUs (AMD EPYC).", "r²SCAN relaxation, 3 runs (spin-polarised): from 14 s (8 atoms, 864 k-points, 4 steps) to 22 s (16 atoms, 200 k-points, 5 steps) on 16 vCPUs (AMD EPYC), summing to 51 s.", "r²SCAN single point (8 atoms, 432 k-points, spin-polarised, light settings): 41 s on 4 vCPUs (AMD EPYC).", "r²SCAN single point with band energies (8 atoms, 864 k-points, bands at 207 k-points, spin-polarised): 16 s on 16 vCPUs (AMD EPYC).", "Together these used 35 vCPU-minutes."]}}